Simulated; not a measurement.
{"property": "XPS core-level shifts at a defect", "host": "α-Al₂O₃", "formula": "Al2O3", "space_group": "R-3c", "defect": "an interstitial Co", "symbol": "Co_i(-1)", "charge": -1, "series": ["Core-level shifts of Co in α-Al₂O₃", "Core-level shifts of the host's atoms around an interstitial guest in α-Al₂O₃"], "method": "Every value is calculated by DFT, and not measured, in the plane-wave PAW program VASP 6.6.1. The cell has 190 sites, on a lattice from r²SCAN in our DFT code, with one mean-value k-point, a cutoff of 410 eV and the PAW files Al_GW, Co and O. The start is the lowest state of this charge in an earlier search of many sites, shapes and spins, in r²SCAN and HSE06. Its relaxation is in the meta-GGA r²SCAN, as a closed shell. That state's bonds, charges and core levels are used to choose at most three atoms, within 5.5 Å of the defect. On that structure, r²SCAN, the screened hybrid HSE06 and the GGA PBEsol give each one's binding energy as the difference of two total energies (ΔSCF), without and with a whole core hole. Its electron leaves the cell, the valence electrons relax, and the atoms and the other core electrons are held. The hole has no spin, and there is no spin–orbit coupling. Such an energy holds a constant of the PAW file, so only its shift is given, from a reference in the same supercell. Our own code aligns each cell with the perfect one by its far atoms' core levels, and takes out the potential of a charged defect's images, as Kumagai and Oba's point charges (Phys. Rev. B 89, 195205) in the crystal's calculated static permittivity. Bader charges are from critic2, with the smooth valence density summed in the whole density's basins, so they can differ from all-electron ones. The warm-ups start from neutral atoms' density, which in a charged cell draws a harmless warning from VASP's mixer (BRMIX).", "definitions": "A positive shift is to a higher binding energy. It's that between two peaks of one sample, with one Fermi level, in the limit of few defects. A defect that moves the Fermi level also moves all the peaks together, which isn't counted. A charged defect's own potential is counted, with no screening by free carriers or by a nearby defect of the other sign. The initial-state part is from the Kohn–Sham core level in the ground state, and the screening part is the rest, which is negative where the electrons screen the hole better than at the reference. The final state is the one that an SCF with a closed shell reached, and there are no satellites, widths or intensities. Few atoms lie beside a dilute defect, so a shift doesn't show that its peak could be seen. A small v is a vacancy.", "lab_check": "This method missed its lab check, whose mark was a mean miss of 25%. On 36 shifts of a host's atom with one or two known bonds changed, r²SCAN's mean miss was 0.63 eV, or 56% of the measured shifts' mean size (59% in HSE06 and 52% in PBEsol). Of the 34 that were measured at 0.3 eV or more, it gave 33 the right sign and 1 almost no shift, but it gave the smaller shift of Si–H in silicon the wrong sign. All are lines of O, C, Si, Ge or As, so no metal's line was checked, and none was measured at a lone defect in a bulk crystal. They are of the same bond at a surface, at an interface or in a film, where its strain, screening and charge differ. Our shift was too large in 13 of the 14 where our defect was charged (mostly O–H), and too small in 15 of the 22 where it was neutral. On 6 shifts between two forms of a guest, mostly in heavily doped or implanted samples, r²SCAN's mean miss was 2.55 eV (89%), with every sign right. Most of that miss is from two shifts in SiO₂ between forms of opposite charge, which it made about 2.5 times too large.", "known_error": "In our tests in r²SCAN, a cell about twice as large moved 35 shifts at 16 charged defects by a mean 0.02 eV (1.5% of their mean size) and at most 0.08, and 12 shifts at 6 neutral ones by a mean 0.04 eV (6%) and at most 0.15, at a deep defect in silicon. A cutoff of 600 eV with harder PAW files for the light elements moved 20 shifts by a mean 0.01 eV (0.7%). Like atoms' core levels in the perfect cells differ by up to 0.04 eV, and mostly by under 0.01, so a shift of under 0.1 eV means little. Searching 47 defects again, with three times the random moves, found a state that was over 0.1 eV lower at 5 of their 154 stable charges (3%), all in oxides.", "notes": ["In our tests on a few gas molecules, the frozen core of this PAW file for Al put two Al 2p shifts a mean 0.15 eV (12%) off all-electron ΔSCF's in PySCF."], "lines": [{"line": "Co 2p", "atom": "Co1", "which": "the defect's own Co", "neighbours_in_r²SCAN": "3 O at 1.83 to 2.24 Å and 4 Al at 2.07 to 2.32 Å", "Bader_charge_in_r²SCAN_e": -0.69, "against": "the line of Co_Al(0) in the same crystal", "shift_eV": {"r²SCAN": -7.84, "HSE06": -9.27, "PBEsol": -6.76}, "agreement_between_methods": "The three methods agree on the sign. They span 2.51 eV, or 32% of their mean size.", "parts_in_r²SCAN_eV": {"initial_state": -7.3, "screening": -0.54}, "alignment_and_images_included_in_r²SCAN_eV": -0.24, "reference_sites_in_r²SCAN": [{"neighbours": "6 O at 1.92 to 1.93 Å", "Bader_charge_e": 1.39}]}, {"line": "Al 2p", "atom": "Al4", "which": "the Al whose bonds the defect changes most, or one of several such, which is on or near a site of its own, 2.1 Å from the nearest part of the defect", "neighbours_in_r²SCAN": "4 O at 1.77 to 2.02 Å and 1 Co at 2.07 Å", "Bader_charge_in_r²SCAN_e": 2.38, "against": "the line of Al in the perfect crystal", "shift_eV": {"r²SCAN": -1.97, "HSE06": -2.0, "PBEsol": -1.72}, "agreement_between_methods": "The three methods agree on the sign. They span 0.28 eV, or 15% of their mean size.", "parts_in_r²SCAN_eV": {"initial_state": -1.42, "screening": -0.55}, "alignment_and_images_included_in_r²SCAN_eV": -0.23, "reference_sites_in_r²SCAN": [{"neighbours": "6 O at 1.86 to 1.97 Å", "Bader_charge_e": 2.51}]}, {"line": "O 1s", "atom": "O3", "which": "the O whose bonds the defect changes most, or one of several such, which is on or near a site of its own, 1.9 Å from the nearest part of the defect", "neighbours_in_r²SCAN": "3 Al at 1.84 to 1.90 Å and 1 Co at 1.85 Å", "Bader_charge_in_r²SCAN_e": -1.57, "against": "the line of O in the perfect crystal", "shift_eV": {"r²SCAN": -1.16, "HSE06": -1.15, "PBEsol": -1.04}, "agreement_between_methods": "The three methods agree on the sign. They span 0.12 eV, or 11% of their mean size.", "parts_in_r²SCAN_eV": {"initial_state": -0.79, "screening": -0.37}, "alignment_and_images_included_in_r²SCAN_eV": -0.23, "reference_sites_in_r²SCAN": [{"neighbours": "4 Al at 1.86 to 1.97 Å", "Bader_charge_e": -1.67}]}], "structure_in_r²SCAN": {"shape": "One Co lies between the sites, with 3 O at 1.83 to 2.24 Å and 4 Al at 2.07 to 2.32 Å. Of the host's other atoms, these have drawn apart: Al–O from 1.97 to 2.68 Å.", "largest_force_eV_per_Å": 0.02, "triplet_above_the_closed_shell_at_this_structure_and_k_point_eV": 2.32, "nearest_and_most_shifted_atoms": {"columns": "atom, x, y and z (Å from the defect's middle), Bader charge (e), and initial-state shift (eV; Al 2p, Co 2p and O 1s) from its own site in the perfect crystal, or for one of the defect's own atoms from its reference", "rows": ["Co1 0.000 0.000 0.000 -0.69 -7.30", "O2 -0.767 -0.524 -1.578 -1.58 -0.71", "O3 1.131 -0.411 1.406 -1.57 -0.79", "Al4 0.262 -1.962 -0.600 +2.38 -1.42", "O5 -1.606 1.162 1.048 -1.67 -0.48", "Al6 0.144 1.045 1.983 +2.48 -0.75", "Al7 -2.209 -0.513 0.249 +2.46 -0.73", "Al8 0.183 0.972 -2.103 +2.48 -0.62", "O9 1.905 0.889 -1.268 -1.68 -0.45", "Al10 2.479 -0.415 0.154 +2.50 -0.29", "O11 -1.447 -1.896 1.145 -1.67 -1.33", "O12 1.078 2.386 1.030 -1.68 -0.38", "O13 -0.598 2.472 -1.208 -1.68 -0.36", "Al14 0.089 -1.760 2.246 +2.52 -0.48", "O15 1.918 -1.764 -1.293 -1.69 -0.46", "Al16 -2.245 2.305 -0.339 +2.51 -0.39", "Al17 -2.253 -0.402 -2.549 +2.51 -0.67", "Al18 -2.286 -3.239 1.880 +2.50 -0.80"]}, "references": {"Co_Al(0)": "One Co lies on a 6-fold site of Al, with 6 O at 1.92 to 1.93 Å."}, "primitive_cell_Å": ["-4.7596 0.0000 0.0000", "2.3798 -4.1219 0.0000", "-2.3798 1.3740 4.3321"], "supercell_matrix": [[-2, -3, -1], [0, 2, -1], [3, 0, -1]], "nearest_image_Å": 12.7}, "run_times": ["r²SCAN relaxation in VASP, with core levels and a triplet's single point, 2 runs (190 to 191 atoms): 774 to 1,780 s each on 16 vCPUs (Intel Xeon).", "r²SCAN relaxation of the perfect cell in VASP, with core levels and Bader charges (190 atoms): 284 s on 16 vCPUs (AMD EPYC).", "r²SCAN single point in VASP, and its Bader charges in critic2, 3 runs (190 to 191 atoms): 226 to 341 s each on 16 vCPUs (AMD EPYC).", "r²SCAN single points without a core hole and with each, in VASP, from a semilocal warm-up, 4 runs (190 to 191 atoms): 305 to 1,795 s each on 16 vCPUs (AMD EPYC).", "HSE06 single point without a core hole, in VASP, from a semilocal warm-up, 3 runs (190 to 191 atoms): 979 to 1,385 s each on 16 vCPUs (AMD EPYC, Intel Xeon).", "HSE06 single point with a core hole, in VASP, from a semilocal warm-up, 6 runs (190 to 191 atoms): 900 to 2,472 s each on 16 vCPUs (AMD EPYC, Intel Xeon).", "PBEsol single points without a core hole and with each, in VASP, from a semilocal warm-up, 4 runs (190 to 191 atoms): 177 to 549 s each on 16 vCPUs (AMD EPYC, Intel Xeon).", "PBEsol single point without a core hole, in VASP, from a semilocal warm-up (190 atoms): 63 s on 16 vCPUs (Intel Xeon)."]}